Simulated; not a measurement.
{"formula": "YGaO3", "space_group": "P6_3cm", "property": "surface energy and band edges", "of": {"face": "(1 1 -2 0)", "termination": "O, with Ga3O5 at 0.18 Å beneath it as cut"}, "method": {"name": "r²SCAN on a slab, with HSE06 for the band edges that are marked so", "program": "dft", "known_error": "In our tests on ten faces, ionisation energies were on average 0.4 eV off in HSE06 and 0.8 in r²SCAN, and up to 1.1 and 1.7 too low (MgO), and seven faces' affinities 0.3 and 0.4 eV off on average, and up to 0.9 and 1.2; the surface energy is untested."}, "notes": ["The band edges are the crystal's own, and leave out the face's states in the gap.", "The cut breaks 9.8 Y–O (2.26 to 2.30 Å) and 4.9 Ga–O (2.03 to 2.04 Å) bonds per nm², for the two new faces together.", "The slab is bare and stoichiometric. A learned potential (PET-OMat) chose its cut and starting positions, from which r²SCAN relaxed it, with its middle held. A reconstruction may have been missed.", "The remaining notes are on the crystal's structure and ground state.", "A real form can lie above another if it is made at high pressure or temperature. DFT can also misrank two forms, as r²SCAN puts rutile above anatase, and hcp Co above bcc.", "The gap in r²SCAN is typically 20 to 30% too narrow, by our tests."], "caution": "The crystal's structure or ground state is in some doubt; see the notes after the results.", "values": {"surface_energy_J_per_m2": 0.9, "ionisation_energy_eV": 6.41, "electron_affinity_eV": 2.74, "ionisation_energy_hse06_eV": 7.13, "electron_affinity_hse06_eV": 2.39, "gap_at_face_eV": 3.31, "filled_surface_states_above_valence_top_eV": 0.37, "tensile_surface_stress_averaged_over_directions_N_per_m": 1.3, "outer_atoms_move_out_from_slab_middle_A": {"O": 0.02}}, "structure": {"cell": {"a": 6.052, "c": 11.622}, "sites": [["Y", "2a", 0, 0, 0], ["Y", "4b", "1/3", "2/3", 0.0409], ["Ga", "6c", 0.3343, 0, 0.2743], ["O", "2a", 0, 0, 0.2957], ["O", "4b", "1/3", "2/3", 0.2566], ["O", "6c", 0.3071, 0, 0.1124], ["O", "6c", 0.3591, 0, 0.4353]], "relaxed_in": "r²SCAN", "starting_structure": "a calculated one from the Materials Project", "slab": {"atoms": 180, "thickness_A": 18.2, "surface_cell": {"a": 10.48, "b": 11.62, "gamma": 90.0}}}, "ground_state": {"method": "r²SCAN", "program": "dft", "energy_above_hull_meV_per_atom": 38, "magnetic_order": "none"}, "notes_on_the_results": {"notes": ["The remaining notes are on the crystal's structure and ground state.", "Another structure of this formula, one built by analogy in space group Pnma, lies 7 meV per atom below the crystal."]}, "run_times": {"this_property": ["The learned potential PET-OMat, first guess at the structure, which DFT may not use (30 atoms): 9 s on 4 vCPUs (Intel Xeon).", "The learned potential PET-OMat, screening and relaxations of candidate slabs, 5 runs: from 14 s (at most 128 atoms) to 8.0 min (at most 200 atoms, 1 face) on 16 vCPUs, summing to 24 min.", "r²SCAN relaxation in a fixed cell (120 atoms, 4 k-points, cell with vacuum, 6 steps): 5 s on one H100 GPU.", "r²SCAN relaxation in a fixed cell, 5 runs (cell with vacuum): from 32 s (60 atoms, 6 k-points, 5 steps) to 3.5 min (270 atoms, 2 k-points, 6 steps) on 16 vCPUs (AMD EPYC), summing to 9.6 min.", "r²SCAN single point, 9 runs (cell with vacuum): from 30 s (60 atoms, 8 k-points) to 5.2 min (270 atoms, 4 k-points) on 16 vCPUs, summing to 18 min.", "r²SCAN single point, 4 runs: from 19 s (30 atoms, 32 k-points) to 60 s (30 atoms, 52 k-points) on 4 vCPUs, summing to 2.7 min.", "r²SCAN single point with band energies, 3 runs (cell with vacuum): from 91 s (90 atoms, 8 k-points, bands at 14 k-points) to 13 min (270 atoms, 4 k-points, bands at 14 k-points) on 16 vCPUs (AMD EPYC), summing to 20 min.", "r²SCAN single point with band energies, 2 runs (30 atoms, bands at 1 k-point): 15 s (18 k-points) and 22 s (32 k-points) on 4 vCPUs (AMD EPYC).", "HSE06 single point with band energies (30 atoms, 18 k-points, bands at 1 k-point): 26 s on 16 vCPUs (AMD EPYC).", "HSE06 single point (120 atoms, 4 k-points, cell with vacuum): 1.9 h on 32 vCPUs (Intel Xeon).", "HSE06 single point (60 atoms, 4 k-points, cell with vacuum): 16 min on 16 vCPUs (AMD EPYC).", "HSE06 single point, out of memory (180 atoms, 2 k-points, cell with vacuum): 24 s on 16 vCPUs (AMD EPYC).", "Together these used 84 vCPU-hours and 5 s of an H100.", "These runs were for 3 cuts of its faces together."]}}